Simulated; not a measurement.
{"formula": "Sr2YScS4", "space_group": "P2/m", "property": "electric field gradients and quadrupole couplings", "method": {"name": "r²SCAN", "program": "dft", "known_error": "In our tests on 74 crystals, 83 quadrupole couplings of various elements lay typically 10% from the measured ones, and within 25% four times in five, though small ones can be far off."}, "notes": ["The gradients are for atoms at rest. Vzz is the tensor's principal value of largest size. A coupling is the size of eQVzz/h, for the isotope's tabulated quadrupole moment Q (Stone, IAEA, INDC(NDS)-0833, 2021). A site's number counts its element's sites in the structure's order."], "caution": "Some of these results are doubtful; see the notes after them.", "values": {"sites": {"Sr1": {"Vzz_1e21_V_per_m2": -2.14, "asymmetry": 0.1, "isotope": "87Sr", "quadrupole_coupling_size_MHz": 15.8, "highest_NQR_line_MHz": 2.63}, "Sr2": {"Vzz_1e21_V_per_m2": -2.61, "asymmetry": 0.19, "isotope": "87Sr", "quadrupole_coupling_size_MHz": 19.3, "highest_NQR_line_MHz": 3.2}, "Y": {"Vzz_1e21_V_per_m2": 0.97, "asymmetry": 0.71}, "Sc": {"Vzz_1e21_V_per_m2": -0.11, "asymmetry": 0.7, "Vzz_axis": "at 21° to its shortest bond (to S)", "isotope": "45Sc", "quadrupole_coupling_size_MHz": 0.606, "highest_NQR_line_MHz": 0.123}, "S1": {"Vzz_1e21_V_per_m2": 1.21, "asymmetry": 0.09, "isotope": "33S", "quadrupole_coupling_size_MHz": 2.02, "highest_NQR_line_MHz": 1.01}, "S2": {"Vzz_1e21_V_per_m2": -1.32, "asymmetry": 0.36, "isotope": "33S", "quadrupole_coupling_size_MHz": 2.21, "highest_NQR_line_MHz": 1.13}}}, "structure": {"cell": {"a": 6.871, "b": 3.975, "c": 7.073, "beta": 108.91}, "sites": [["Sr", "1a", 0, 0, 0], ["Sr", "1e", 0.5, 0.5, 0], ["Y", "1f", 0, 0.5, 0.5], ["Sc", "1g", 0.5, 0, 0.5], ["S", "2m", 0.249, 0, 0.7253], ["S", "2n", 0.2665, 0.5, 0.2792]], "relaxed_in": "r²SCAN", "starting_structure": "a calculated one from the Alexandria database"}, "ground_state": {"method": "r²SCAN", "program": "dft", "energy_above_hull_meV_per_atom": 67, "magnetic_order": "none"}, "notes_on_the_results": {"notes": ["At Sc, a coarser mesh of k-points changes the gradient by 8%.", "At Sr1, Sr2, Y, S1 and S2, a coarser mesh of k-points may change the gradient by up to a quarter, or by 0.04 × 10²¹ V/m² where it is small."]}, "run_times": {"this_property": ["r²SCAN single point with electric field gradients, 2 runs (8 atoms): 17 s (1,008 k-points) and 30 s (2,112 k-points) on 16 vCPUs (AMD EPYC)."]}}